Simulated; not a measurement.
{"formula": "Sr3InO", "space_group": "P6_3/mmc", "property": "magnetic ground state among collinear orders", "method": {"name": "r²SCAN+rVV10", "program": "dft", "known_error": "On metals with no moment on V to Ni or in an f shell in our tests, it told rightly whether a magnet has a net moment or is an antiferromagnet in 4 of 7, gave moments to 7 of 18 that have no magnetic order, and made weak magnets' moments several times too large. Its competing phases and elements may have used one too. Put on one zero, their energies agreed within 0.13 meV per atom in nine of ten, but about one magnetic run in fifty ended in another state."}, "notes": ["The moments are spins alone, and a site's is that within a sphere whose radius is about 0.4 of its atom's shortest bond.", "r²SCAN+rVV10 can give a metal moments that are too large, or that the real one lacks, and can choose the wrong order."], "caution": "Some of these results are doubtful; see the notes after them.", "values": {"magnetic_order": "ferromagnetic", "kind_of_order_is_decided_in_this_method": true, "net_moment_μB_per_formula_unit": 0.82, "magnetisation_T": 0.066, "site_moments_μB": {"In": 0.29}, "spin_polarisation_at_fermi_level_percent": -30, "list_of_orders": [{"order": "parallel spins", "energy_meV_per_magnetic_atom": 0}, {"order": "spins opposed in half of the In–In pairs at 5.23 Å and 2/3 at 7.34 Å (0.2 μB on In)", "energy_meV_per_magnetic_atom": 11.4}, {"order": "spins opposed in 1/3 of the In–In pairs at 5.23 Å and 2/3 at 7.34 Å", "energy_meV_per_magnetic_atom": 13.7}, {"order": "spins opposed in half of the In–In pairs at 5.23 Å and none at 7.34 Å (0.2 μB on In)", "energy_meV_per_magnetic_atom": 27}]}, "structure": {"cell": {"a": 7.335, "c": 6.153}, "sites": [["Sr", "6h", 0.8407, 0.6814, 0.25], ["In", "2c", "1/3", "2/3", 0.25], ["O", "2a", 0, 0, 0]], "relaxed_in": "r²SCAN+rVV10", "starting_structure": "a calculated one from the Alexandria database"}, "ground_state": {"method": "r²SCAN+rVV10", "program": "dft", "energy_above_hull_meV_per_atom": 21}, "notes_on_the_results": {"notes": ["By their coarse meshes of k-points, the list's energies can be several meV off.", "The polarisation is averaged over about 0.1 eV, and is negative since it favours the minority spin.", "The crystal's relaxation began in space group C2/m with 10 atoms in the primitive cell, and ended within 0.03 Å of the higher symmetry of space group P6_3/mmc.", "The crystal lies 21 meV per atom above another structure of this formula, one from OQMD in space group Pm-3m.", "This is the lowest state found from 12 collinear starts. The list's distances and energies, per In, are from rougher runs with fewer k-points, on the structure relaxed from parallel spins. With the two compared states relaxed and with the full k-points, the best other state lies 10.0 meV per In higher. The list leaves out the state without moments, which lies at +28."]}}